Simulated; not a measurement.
{"formula": "ScPd4Pt", "space_group": "Cmmm", "property": "relaxed structure and formation energy", "method": {"name": "r²SCAN", "program": "our DFT code", "known_error": "On alloys and other crystals with few anions or none in our tests, it missed measured formation enthalpies by 0.05 eV per atom and volumes by 1.5% on average. Its competing phases and elements may have used one too. Put on one zero, their energies agreed within 0.13 meV per atom in nine of ten, but about one magnetic run in fifty ended in another state."}, "notes": ["A learned potential took the relaxation's first steps, and DFT finished it. No distortion of lower symmetry was looked for, except any that an order of spins or orbitals brings, so the crystal may be unstable against one.", "The values with spin–orbit coupling rest on a further run, with no atom moved. All the others leave it out. In our tests on six compounds, our DFT code and VASP differed by 0.01 eV per atom on average in the coupling's effect on the formation energy.", "The hull is built from a list of measured and predicted phases of these elements, in the same method. Most of those were relaxed by a learned potential and then loosely by DFT, which in a few left the potential's cell as it was.", "In our tests the cohesive energies of 22 transition metals missed by 0.4 eV per atom on average, and a compound carries its elements' errors in proportion.", "The states at the Fermi level are averaged over about 0.1 eV.", "A label such as Pd1 counts that element's sites, in the structure's order.", "The formation energy is relative to hcp Sc (ferromagnetic in r²SCAN, unlike the real metal; the moments lower that metal by about 40 meV per Sc atom), fcc Pd (ferromagnetic in r²SCAN, unlike the real metal; the moments lower that metal by about 10 meV per Pd atom) and fcc Pt.", "Our list of phases has no other structure of this formula, so none was compared."], "structure": {"cell": {"a": 3.947, "b": 11.785, "c": 3.991}, "sites": [["Sc", "2a", 0, 0, 0], ["Pd", "4i", 0, 0.335, 0], ["Pd", "4j", 0, 0.1681, 0.5], ["Pt", "2c", 0.5, 0, 0.5]], "relaxed_in": "r²SCAN", "before_relaxation": {"source": "a calculated one from the Alexandria database", "space_group": "Cmmm", "cell": {"a": 3.986, "b": 11.917, "c": 4.014}, "sites": [["Sc", "2a", 0, 0, 0], ["Pd", "4i", 0, 0.335, 0], ["Pd", "4j", 0, 0.1677, 0.5], ["Pt", "2c", 0.5, 0, 0.5]]}}, "values": {"formation_energy_eV_per_atom": -0.658, "energy_above_hull_meV_per_atom": 0, "cohesive_energy_eV_per_atom": 5.01, "band_gap_eV": 0.0, "states_at_fermi_level_per_eV_per_atom": 0.89, "unenhanced_sommerfeld_coefficient_mJ_per_K2_per_mol_of_atoms": 2.09, "density_g_per_cm3": 11.91, "volume_Å3_per_atom": 15.47, "magnetic_order": "none", "formation_energy_with_spin_orbit_eV_per_atom": -0.648, "band_gap_with_spin_orbit_eV": 0.0, "states_at_fermi_level_with_spin_orbit_per_eV_per_atom": 0.89, "dimensions_of_bonding": 3, "is_polar": false, "nearest_neighbours_Å": {"Pd–Pd": 2.76, "Sc–Pd": 2.77, "Pd–Pt": 2.79}, "neighbours": {"Sc": "8 Pd (4 at 2.77 and 4 at 2.81 Å) and 4 Pt at 2.81 Å [cuboctahedron]", "Pd1": "2 Sc at 2.77 Å, 2 Pt at 2.79 Å and 8 Pd (2 at 2.80 and 6 at 2.81 Å) [cuboctahedron]", "Pd2": "8 Pd (2 at 2.76, 2 at 2.80 and 4 at 2.81 Å), 2 Pt at 2.80 Å and 2 Sc at 2.81 Å [cuboctahedron]", "Pt": "8 Pd (4 at 2.79 and 4 at 2.80 Å) and 4 Sc at 2.81 Å [cuboctahedron]"}, "shortest_distances_of_other_pairs_Å": {"Sc–Sc": 3.95, "Pt–Pt": 3.95}, "lowest_mixture_of_other_formulas": [{"formula": "ScPd5", "space_group": "Cmmm", "share_of_atoms": 0.444, "formation_energy_eV_per_atom": -0.607, "structure_is_from": "OQMD"}, {"formula": "ScPd8", "space_group": "I4/mmm", "share_of_atoms": 0.333, "formation_energy_eV_per_atom": -0.417, "structure_is_from": "Alexandria"}, {"formula": "ScPt3", "space_group": "Pm-3m", "share_of_atoms": 0.222, "formation_energy_eV_per_atom": -1.119, "structure_is_from": "the Materials Project"}], "energy_above_that_mixture_meV_per_atom": -1}, "notes_on_the_results": {"notes": ["The relaxed crystal is itself among the listed phases, one from Alexandria.", "No lower state came from starting with parallel or opposed spins. The first, coarse run had moments, which died in the relaxation."]}, "run_times": {"relaxation_and_ground_state": ["The learned potential PET-MAD, first guess at the structure, which DFT may not use (6 atoms): 10 s on 4 vCPUs (Intel Xeon).", "Our DFT code, r²SCAN single point, 20 runs: from 4 s (6 atoms, 400 k-points, light settings) to 65 s (12 atoms, 200 k-points, spin-polarised, light settings) on 4 vCPUs, summing to 6.4 min.", "Our DFT code, r²SCAN single point, 2 runs (6 atoms, 324 k-points, spin-polarised, light settings): 4 to 5 s each on 16 vCPUs (AMD EPYC).", "Our DFT code, r²SCAN relaxation, 2 runs (6 atoms, 400 k-points, spin-polarised, 5 steps): 20 to 27 s each on 4 vCPUs (Intel Xeon 6975P-C).", "Our DFT code, r²SCAN single point with band energies (6 atoms, 480 k-points, bands at 358 k-points): 11 s on 16 vCPUs (AMD EPYC).", "Our DFT code, r²SCAN single point with density of states (6 atoms, 300 k-points, 2,400-point k-mesh for the density of states): 8 s on 4 vCPUs (AMD EPYC 9R45).", "Our DFT code, r²SCAN+SOC single point with density of states (6 atoms, 300 k-points, 2,400-point k-mesh for the density of states): 19 s on 16 vCPUs (AMD EPYC).", "Together these used 40 vCPU-minutes."]}}